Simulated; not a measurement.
{"formula": "V2(OH)2BrCl", "space_group": "P3m1", "property": "magnetic ground state among collinear orders", "method": {"name": "r²SCAN+U+rVV10 (U = 1 eV on V)", "program": "dft", "known_error": "On oxides and halides with a U in our tests, it told rightly whether a magnet has a net moment or is an antiferromagnet in 158 of 184, missed measured ordered moments by 0.3 μB on average, and gave an order to 10 of 11 that really have none. Its competing phases and elements may have used any of our builds. Put on one zero, their energies agreed within 0.13 meV per atom in nine of ten, but about one magnetic run in fifty ended in another state."}, "notes": ["The moments are spins alone, and a site's is that within a sphere whose radius is about 0.4 of its atom's shortest bond.", "A label such as V1 counts that element's sites, in the structure's order.", "In our tests on oxides, the gap in r²SCAN with a U missed measured ones by 0.5 eV on average, and was about as often too wide as too narrow."], "caution": "Some of these results are doubtful; see the notes after them.", "values": {"magnetic_order": "antiferromagnetic", "kind_of_order_is_decided_in_this_method": false, "net_moment_μB_per_formula_unit": 0.0, "site_moments_μB": {"V1": [2.29, -2.29], "V2": [2.28, -2.28]}, "list_of_orders": [{"order": "spins opposed in 2/3 of the V1–V1 pairs at 3.46 Å, 2/3 of the V1–V2 pairs at 5.53 Å, 1/3 at 5.82 Å and 1/3 of the V1–V1 pairs at 6.00 Å", "energy_meV_per_magnetic_atom": -26}, {"order": "the ground state's order (spins opposed in 2/3 of the V1–V1 pairs at 3.46 Å, 1/3 of the V1–V2 pairs at 5.53 Å, 1/3 at 5.82 Å and 2/3 of the V1–V1 pairs at 6.00 Å)", "energy_meV_per_magnetic_atom": -26}, {"order": "spins opposed in 2/3 of the V1–V1 pairs at 3.46 Å, 2/3 of the V1–V2 pairs at 5.53 Å, 1/3 at 5.82 Å and 2/3 of the V1–V1 pairs at 6.00 Å", "energy_meV_per_magnetic_atom": -26}, {"order": "parallel spins", "energy_meV_per_magnetic_atom": 0}]}, "structure": {"cell": {"a": 3.438, "c": 10.718}, "sites": [["V", "1a", 0, 0, 0], ["V", "1b", "1/3", "2/3", 0.4854], ["O", "1c", "2/3", "1/3", 0.4019], ["O", "1c", "2/3", "1/3", 0.9168], ["H", "1c", "2/3", "1/3", 0.3117], ["H", "1c", "2/3", "1/3", 0.8266], ["Br", "1a", 0, 0, 0.6462], ["Cl", "1b", "1/3", "2/3", 0.1433]], "relaxed_in": "r²SCAN+U+rVV10 (U = 1 eV on V)", "starting_structure": "a calculated one from the Open Quantum Materials Database"}, "ground_state": {"method": "r²SCAN+U+rVV10", "program": "dft", "energy_above_hull_meV_per_atom": 70}, "notes_on_the_results": {"notes": ["By their coarse meshes of k-points, the list's energies can be several meV off.", "The magnetic order is undecided, since the states that were compared may fill their orbitals differently. The values are for the one that ends lowest. Spins are opposed in 2/3 of the V1–V1 pairs at 3.44 Å and in 2/3 of the V2–V2 pairs at 3.44 Å. The spins form (100) layers 1.0 to 2.0 Å apart, two up and two down.", "This is the lowest state found from 12 collinear starts. The list's distances and energies, per V, are from rougher runs with fewer k-points, on the structure relaxed from parallel spins. With the two compared states relaxed and with the full k-points, this state lies 31 meV per V below parallel spins. The order that is lowest in the list has no final run to set against this one, so the pattern of the opposed spins is in doubt. The list leaves out further states, from −25 up.", "This order drops a symmetry axis through the V ions, whose partly filled d level can then take a filling of its orbitals that parallel spins may have missed. So its difference from parallel spins may not be a coupling of the spins, and the order is in doubt.", "In its magnetic order, a distortion strains the crystal by up to 0.8% and shifts atoms by up to 0.03 Å, which is averaged out in the structure that is given."]}}